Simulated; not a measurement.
{"title": "Dissociative adsorption, on bare α-Al₂O₃(0001): TaCl₅ dissociates at its bond to Cl", "sort": "dissociative adsorption", "process": "Steps of this sort occur in chemical vapour and atomic layer deposition. These molecules and this surface are one of many combinations that were calculated for comparison, and need not be a working process.", "equation": "TaCl₅ → TaCl₄* + Cl*", "notation": "A star marks what is bound to the surface.", "surface": "bare α-Al₂O₃(0001)", "molecules": ["TaCl₅, tantalum pentachloride"], "series": [{"series": "on several surfaces: TaCl₅ dissociates at its bond to Cl", "what_changes": "the surface", "here": "bare α-Al₂O₃(0001)"}, {"series": "on bare α-Al₂O₃(0001): MCl₅ dissociates at its bond to Cl", "what_changes": "the central atom M", "here": "Ta"}, {"series": "on bare α-Al₂O₃(0001): TaL₅ dissociates at its bond to L", "what_changes": "the ligand L", "here": "Cl"}], "method": {"slab": "The slab was cut from the bulk crystal, with 4 Al–O₃–Al layers, of which the lowest is held. Its back is bare and relaxed. The cell has r²SCAN+rVV10's own lattice constants. For this record DFT relaxed all but the 35 held atoms of the slab's 140 (Al₅₆O₈₄), in a periodic cell of 12.58 by 12.58 Å at 120° (1.37 nm²) that is 25 Å high. Any DFT that went into making the slab beforehand, as for its lattice constants, was done in our DFT code, another plane-wave PAW code.", "dft": "Plane-wave PAW DFT in VASP 6.6.1, with a cutoff of 500 eV, the Γ point alone, Gaussian smearing of 0.01 eV and a dipole correction. Each gas is one molecule in a box, at the same cutoff. The PAW datasets are VASP's Al, Cl_h, O_GW_new and Ta_sv_GW, whose projectors are applied in real space on slabs. Structures were converged on r²SCAN+rVV10's own forces, to 0.03 eV/Å unless a doubt says otherwise, by our optimiser, in which a learned potential only chooses the next point. Each energy is then a single point from a fresh start, with its total moment held at a whole number. Where a closed shell on a slab had orbitals that polarise easily, or a narrow gap, a start with opposed moments was tried too, and a triplet if that won, if the gap was narrow or, in r²SCAN+rVV10, if one atom had filled and empty levels close together. A molecule with a small gap was tried at other total moments. Other methods began from r²SCAN+rVV10's moments, and on a slab kept an open shell's total. The lowest state is given, and that search can miss a lower one. The values in HSE06-D3(BJ), rev-vdW-DF2 and RPBE are such single points on r²SCAN+rVV10's structures, and not those methods' own minima or saddles. RPBE has no dispersion term, so can put a state that dispersion binds, as it does a large adsorbed molecule, far too high. Short launches in RPBE start each run, seed its spins, and print the charges of r²SCAN+rVV10's orbitals, which they then hold still. Their energies and forces, of which VASP can warn, aren't used.", "search": "Paths were searched with the potential PET-MAD (PET-MAD-S 1.6, learned from r²SCAN without spin), with D3(BJ) added. From 6 choices of reacting atoms it relaxed 198 poses with the bonds half made, tried to climb from 27 of them to saddles, and drove the bonds from 20 other starts, and found 21 paths, repeats included. The choices were of these sorts: with the molecule's Ta brought to an O atom bonded to three Al, and its Cl to an Al atom bonded to three O, across the bond between those; with the molecule's Ta brought to an O atom bonded to three Al, and its Cl to an Al atom bonded to three O. A second learned potential made 149 further searches for saddles and relaxed 200 poses of the adsorbed gas. The path that is given began as the second potential's proposal. 9 of the lowest paths were then tried in DFT. The record gives one that runs downhill from the gas if there is one, and otherwise the lowest, preferring those without side reactions. Each saddle has a negative curvature in DFT, and was followed down on both sides. A lower path, or another reaction altogether, may exist. Any barrier between the gas and the path's start wasn't searched for in DFT.", "zero_point_terms": "They are harmonic, from the vibrations of 12 atoms at and around the reacting bonds, with all the others held. Each is for r²SCAN+rVV10's own states, and needn't suit a method whose value is between others. DFT's are from central differences of 0.03 Å, which soften the turning of an X–H, so that a free H₂'s or HF's reads up to about 200i cm⁻¹. "}, "known_errors": ["This sort of step missed our check against measurements. Against 2 measured activation energies of water's and methanol's sticking on Si(001), with zero-point terms added, r²SCAN+rVV10 was off by 0.45 eV on average (123% of their mean size), and too low in each. On the same structures the error was 0.27 eV (74%) in HSE06-D3(BJ), 0.33 eV (92%) in rev-vdW-DF2, 0.15 eV (40%) in RPBE. An apparent activation energy of sticking is only a rough measure of the saddle's energy from the gas. No precursor was checked. These checks, and any counts of repeated searches, are from calculations in our DFT code, another code. On our DFT code's structures for 81 cases, VASP's barriers and energies differed from that code's by a mean 0.016 eV in r²SCAN+rVV10 (1.4% of their mean size), by 0.009 eV or less in HSE06-D3(BJ) and RPBE (under 1%), and by 0.031 eV in rev-vdW-DF2 (3%). In the 38 quickest of 64 cases that were repeated whole, r²SCAN+rVV10's values differed by a median 0.013 eV (1%). But three of those searches ended with another path or site, and had values up to fourfold, or 1.5 eV, apart.", "In 97 random steps of this kind, searched with one potential, a second search with twice the tries found a path more than 0.1 eV lower, or one with no barrier, in 16, where barriers averaged 0.9 eV. Three slower ones hadn't ended, and neither search can find a mechanism that wasn't among its routes.", "In our DFT code, a finer k-mesh moved barriers and reaction energies by under 0.01 eV on average (under 1%), and by 0.17 eV at most.", "Energies are electronic ones, extrapolated to no smearing, with no zero-point, thermal or entropy terms and no spin–orbit coupling. They hold for this slab and coverage, and the slab's size wasn't varied for this case."], "reacting_bonds": {"site_and_mechanism": "with the molecule's Ta brought to an O atom bonded to three Al, and its Cl to an Al atom bonded to three O, across the bond between those", "bonds_to_form": ["Ta141–O125", "Cl142–Al138"], "bonds_to_break": ["Ta141–Cl142"], "bonds_free_to_break_or_stay": ["O125–Al138"]}, "outcome": "One saddle was found on the path.", "values": [{"quantity": "barrier", "definition": "The energy of the saddle less that of the path's start.", "eV": {"r²SCAN+rVV10": 0.1, "HSE06-D3(BJ)": 0.12, "rev-vdW-DF2": 0.09, "RPBE": -0.02}, "agreement": "The slab's 3 methods with dispersion span 0.03 eV.", "zero_point_term_to_add_eV": {"r²SCAN+rVV10": -0.02}}, {"quantity": "saddle's energy from the gas", "definition": "The energy of the saddle less that of the reactants apart. It's negative where the saddle lies below the gas's level.", "eV": {"r²SCAN+rVV10": -2.92, "HSE06-D3(BJ)": -3.18, "rev-vdW-DF2": -2.72, "RPBE": -0.88}, "agreement": "The slab's 3 methods with dispersion agree on the sign, and span 0.46 eV, or 16% of r²SCAN+rVV10's value. RPBE, without dispersion, has the same sign as r²SCAN+rVV10.", "zero_point_term_to_add_eV": {"r²SCAN+rVV10": 0.02}}, {"quantity": "reverse barrier", "definition": "The energy of the saddle less that of the path's end.", "eV": {"r²SCAN+rVV10": 0.64, "HSE06-D3(BJ)": 0.66, "rev-vdW-DF2": 0.62, "RPBE": 0.68}, "agreement": "The slab's 3 methods with dispersion span 0.04 eV, or 6% of r²SCAN+rVV10's value.", "zero_point_term_to_add_eV": {"r²SCAN+rVV10": 0.0}}, {"quantity": "adsorption energy", "definition": "The energy of the path's start less that of the reactants apart. It's negative where the gas binds, before it reacts. Places near the reacting sites were searched, and DFT also began from the lowest pose of a separate search over the whole face.", "eV": {"r²SCAN+rVV10": -3.02, "HSE06-D3(BJ)": -3.3, "rev-vdW-DF2": -2.81, "RPBE": -0.86}, "agreement": "The slab's 3 methods with dispersion agree on the sign, and span 0.49 eV, or 16% of r²SCAN+rVV10's value. RPBE, without dispersion, has the same sign as r²SCAN+rVV10.", "zero_point_term_to_add_eV": {"r²SCAN+rVV10": 0.03}}, {"quantity": "reaction energy", "definition": "The energy of the path's end less that of the reactants apart. It's negative where the step releases energy. The product is the minimum in which this path ends, and may not be the lowest.", "eV": {"r²SCAN+rVV10": -3.56, "HSE06-D3(BJ)": -3.84, "rev-vdW-DF2": -3.34, "RPBE": -1.56}, "agreement": "The slab's 3 methods with dispersion agree on the sign, and span 0.50 eV, or 14% of r²SCAN+rVV10's value. RPBE, without dispersion, has the same sign as r²SCAN+rVV10.", "zero_point_term_to_add_eV": {"r²SCAN+rVV10": 0.01}}, {"quantity": "reaction energy to the lowest product found", "definition": "The same equation's energy, to the lowest product of a separate search over sites and conformers, which a learned potential proposed and DFT relaxed. No path to that product was calculated. This case's series take this value. Its route or site, before it relaxed: with the molecule's Ta brought to an O atom bonded to three Al, and its Cl to an Al atom bonded to three O, across the bond between those. In it O125 is bonded to Al138, Al111 and Ta141; Al138 is bonded to O117, O125, O132, Cl145 and Cl143; Ta141 is bonded to O129, O115, O125, Cl144, Cl145, Cl142 and Cl146; Cl143 is bonded to Al134 and Al138.", "eV": {"r²SCAN+rVV10": -4.06, "HSE06-D3(BJ)": -4.26, "rev-vdW-DF2": -3.84, "RPBE": -2.16}, "agreement": "The slab's 3 methods with dispersion agree on the sign, and span 0.42 eV, or 10% of r²SCAN+rVV10's value. RPBE, without dispersion, has the same sign as r²SCAN+rVV10."}], "rate_constants": {"about": "log₁₀ of rates in s⁻¹ over one saddle at one site, by harmonic transition-state theory. Each takes its method's energies, and r²SCAN+rVV10's quantum vibrations of the atoms that the zero-point terms cover, with those under 50 cm⁻¹ raised to that. The spread is that of the methods with dispersion. It isn't the whole error, since tunnelling, other paths, anharmonic motion and the other atoms' entropy are left out. None is given where a barrier is too low for the theory, or from a molecule that the method binds by under 3kT. They haven't been checked against measurements, and aren't rates of growth or etching.", "tables": [{"of": "From the path's start over the saddle. The molecule can desorb instead, so this doesn't rank gases by how readily they react.", "rates": [{"celsius": 100, "log10_per_second": {"r²SCAN+rVV10": 11.5, "HSE06-D3(BJ)": 11.2, "rev-vdW-DF2": 11.6, "RPBE": null}, "spread_in_decades": 0.4}, {"celsius": 200, "log10_per_second": {"r²SCAN+rVV10": 11.8, "HSE06-D3(BJ)": 11.6, "rev-vdW-DF2": 11.9, "RPBE": null}, "spread_in_decades": 0.3}, {"celsius": 300, "log10_per_second": {"r²SCAN+rVV10": 11.9, "HSE06-D3(BJ)": 11.8, "rev-vdW-DF2": 12.0, "RPBE": null}, "spread_in_decades": 0.2}, {"celsius": 400, "log10_per_second": {"r²SCAN+rVV10": 12.1, "HSE06-D3(BJ)": 11.9, "rev-vdW-DF2": 12.1, "RPBE": null}, "spread_in_decades": 0.2}]}, {"of": "Backwards from the path's end over the saddle.", "rates": [{"celsius": 100, "log10_per_second": {"r²SCAN+rVV10": 3.5, "HSE06-D3(BJ)": 3.2, "rev-vdW-DF2": 3.7, "RPBE": 2.9}, "spread_in_decades": 0.5}, {"celsius": 200, "log10_per_second": {"r²SCAN+rVV10": 5.3, "HSE06-D3(BJ)": 5.1, "rev-vdW-DF2": 5.5, "RPBE": 4.9}, "spread_in_decades": 0.4}, {"celsius": 300, "log10_per_second": {"r²SCAN+rVV10": 6.5, "HSE06-D3(BJ)": 6.3, "rev-vdW-DF2": 6.7, "RPBE": 6.1}, "spread_in_decades": 0.4}, {"celsius": 400, "log10_per_second": {"r²SCAN+rVV10": 7.4, "HSE06-D3(BJ)": 7.2, "rev-vdW-DF2": 7.5, "RPBE": 7.0}, "spread_in_decades": 0.3}]}]}, "notes": ["HSE06-D3(BJ)'s exact exchange is on VASP's coarser grid (PRECFOCK = Fast). "], "states": {"about": "All of these are r²SCAN+rVV10's, unless a key names another method. An atom's number is its place in the cell, and a bonded neighbour is any atom within about 1.3 times the sum of the covalent radii, which at a saddle can be a mere contact. Energies count from the surface before the step, with any arriving gas far away. An imaginary wavenumber is from DFT's curvature along a direction that the optimiser's model gave, so its size is roughly a lower limit. A slab's gap and edges are those of the whole thin slab at its k-points, surface states and underside included, so they aren't the material's own. Where a molecule has no bound empty level, its LUMO is a state of its box. The dipole is the whole cell's, and is positive where its positive end is on top. Bader's charges are from VASP's smooth valence density, in basins that critic2 found, and in tests lay up to 0.23 e from those of our DFT code (about 6% of Si's, and 10% of H's). ", "in_order": [{"state": "the surface before the step", "is": "a minimum", "lengths_Å": {"O125–Al138": 1.69}, "bonded_neighbours_Å": {"O125": "Al138 1.69, Al111 1.80, Al104 1.89", "Al138": "O117 1.69, O129 1.69, O125 1.69, Al75 3.17"}, "bader_charges_e": {"O125": -1.64, "Al138": 2.45}, "gap_eV": {"r²SCAN+rVV10": 5.36, "HSE06-D3(BJ)": 6.16}, "band_edges_from_the_vacuum_eV": {"r²SCAN+rVV10": {"highest_filled": -6.7, "lowest_empty": -1.34}, "HSE06-D3(BJ)": {"highest_filled": -7.44, "lowest_empty": -1.28}}, "dipole_e_Å": -0.02}, {"state": "the arriving gas", "is": "a molecule of TaCl₅", "lengths_Å": {"Ta141–Cl142": 2.27}, "bonded_neighbours_Å": {"Ta141": "Cl144 2.27, Cl143 2.27, Cl142 2.27, Cl146 2.32, Cl145 2.32", "Cl142": "Ta141 2.27"}, "bader_charges_e": {"Ta141": 2.5, "Cl142": -0.48}, "homo_lumo_gap_eV": {"r²SCAN+rVV10": 3.79, "HSE06-D3(BJ)": 4.65}}, {"state": "the path's start", "is": "a minimum", "energy_eV": -3.02, "lengths_Å": {"Ta141–O125": 2.12, "Cl142–Al138": 2.21, "Ta141–Cl142": 2.61, "O125–Al138": 1.83}, "bonded_neighbours_Å": {"O125": "Al138 1.83, Al111 2.00, Al104 2.05, Ta141 2.12", "Al138": "O129 1.68, O117 1.72, O125 1.83, Cl142 2.21", "Ta141": "O125 2.12, O132 2.17, O118 2.36, Cl145 2.36, Cl144 2.44, Cl143 2.52, Cl146 2.57, Cl142 2.61", "Cl142": "Al138 2.21, Ta141 2.61"}, "bader_charges_e": {"O125": -1.52, "Al138": 2.46, "Ta141": 2.65, "Cl142": -0.67, "sum over the atoms from the gas": -0.41}, "gap_eV": {"r²SCAN+rVV10": 1.85, "HSE06-D3(BJ)": 2.81}, "dipole_e_Å": -0.63, "other_bonds_since_the_reactants": "O118–Ta141, O132–Ta141, Al134–Cl143 and Al139–Cl146 formed"}, {"state": "the saddle", "is": "a saddle", "energy_eV": -2.92, "lengths_Å": {"Ta141–O125": 1.99, "Cl142–Al138": 2.14, "Ta141–Cl142": 3.05, "O125–Al138": 1.87}, "angles_deg": {"Cl142–Ta141–O125": 67, "Al138–O125–Ta141": 104, "Ta141–Cl142–Al138": 70, "O125–Al138–Cl142": 93}, "bonded_neighbours_Å": {"O125": "Al138 1.87, Al111 2.09, Al104 2.30, Ta141 1.99", "Al138": "O129 1.69, O117 1.73, O125 1.87, Cl142 2.14", "Ta141": "O125 1.99, O132 2.18, O118 2.35, Cl145 2.35, Cl144 2.39, Cl143 2.50, Cl146 2.59, Cl142 3.05", "Cl142": "Al138 2.14, Ta141 3.05"}, "bader_charges_e": {"O125": -1.45, "Al138": 2.46, "Ta141": 2.67, "Cl142": -0.75, "sum over the atoms from the gas": -0.47}, "gap_eV": {"r²SCAN+rVV10": 2.12, "HSE06-D3(BJ)": 3.08}, "dipole_e_Å": -0.68, "other_bonds_since_the_reactants": "O118–Ta141, O132–Ta141, Al134–Cl143 and Al139–Cl146 formed, and Al104–O125 parted"}, {"state": "the path's end", "is": "a minimum", "energy_eV": -3.56, "lengths_Å": {"Ta141–O125": 1.91, "Cl142–Al138": 2.14, "Ta141–Cl142": 4.14, "O125–Al138": 1.97}, "bonded_neighbours_Å": {"O125": "Ta141 1.91, Al138 1.97, Al111 2.08", "Al138": "O129 1.71, O117 1.73, O125 1.97, Cl142 2.14", "Ta141": "O125 1.91, O118 2.14, O132 2.21, Cl144 2.32, Cl145 2.32, Cl143 2.60, Cl146 2.63", "Cl142": "Al138 2.14"}, "bader_charges_e": {"O125": -1.37, "Al138": 2.46, "Ta141": 2.67, "Cl142": -0.81, "sum over the atoms from the gas": -0.57}, "gap_eV": {"r²SCAN+rVV10": 2.46, "HSE06-D3(BJ)": 3.44}, "dipole_e_Å": -0.64, "other_bonds_since_the_reactants": "O118–Ta141, O132–Ta141, Al134–Cl143 and Al139–Cl146 formed, and Al75–Al138 and Al104–O125 parted"}]}, "structures": {"about": "Positions in Å of the reacting groups and the atoms that hold them, with the vacuum along +z. The slab is periodic in its plane, so two bonded atoms may be printed a cell apart. The minima and saddles are r²SCAN+rVV10's.", "the path's start": "Al104 10.80 2.10 11.32; Al111 8.10 1.56 11.74; O117 11.37 -1.08 12.56; O118 10.57 3.47 12.75; O125 9.75 1.15 12.80; O129 8.56 -1.62 12.56; O132 12.17 1.62 12.74; Al134 13.57 2.69 13.09; Al138 9.81 -0.65 13.13; Al139 8.95 4.17 13.08; Ta141 10.87 1.86 14.45; Cl142 9.27 -0.06 15.20; Cl143 12.84 3.28 15.11; Cl144 10.78 2.00 16.88; Cl145 12.35 0.14 15.09; Cl146 9.10 3.59 15.18", "the saddle": "Al104 10.83 2.12 11.28; Al111 8.09 1.55 11.75; O117 11.36 -1.09 12.56; O118 10.56 3.44 12.72; O125 9.70 1.09 13.00; O129 8.56 -1.61 12.53; O132 12.15 1.62 12.70; Al134 13.55 2.69 13.09; Al138 9.82 -0.76 13.27; Al139 8.95 4.17 13.06; Ta141 10.85 1.87 14.44; Cl142 9.30 -0.59 15.35; Cl143 12.79 3.31 15.11; Cl144 10.62 1.87 16.82; Cl145 12.35 0.17 15.07; Cl146 9.16 3.69 15.17", "the path's end": "Al104 10.86 2.11 11.20; Al111 8.10 1.53 11.78; O117 11.38 -1.11 12.56; O118 10.51 3.40 12.67; O125 9.65 0.96 13.05; O129 8.58 -1.59 12.51; O132 12.12 1.61 12.67; Al134 13.52 2.67 13.11; Al138 9.88 -0.97 13.42; Al139 8.94 4.24 13.09; Ta141 10.67 2.00 14.29; Cl142 9.60 -1.87 15.34; Cl143 12.78 3.25 15.16; Cl144 9.14 1.39 15.92; Cl145 11.95 0.31 15.22; Cl146 9.65 4.25 15.18"}, "run_times": ["search for the step's paths with the learned potential PET-MAD and D3(BJ) (146 atoms): 4,514 s on 16 vCPUs (AMD EPYC).", "first guesses at the step's saddles with the learned potential PET-MAD and D3(BJ) (146 atoms): 374 s on 16 vCPUs (Intel Xeon).", "searches for saddles and their ends with a learned potential, and not DFT, 3 runs (146 atoms): 12 to 166 s each on one shared H100.", "turning groups about their bonds, with no energies: 2 s on 4 vCPUs (AMD EPYC).", "relaxations with a learned potential, and not DFT, 2 runs (146 atoms): 38 to 63 s each on one shared H100.", "checks of the proposed structures with the learned potential PET-MAD and D3(BJ), 2 runs (146 atoms): 24 to 2,722 s each on 8 vCPUs (AMD EPYC).", "r²SCAN+rVV10 relaxation in VASP, with the learned potential PET-MAD choosing the steps, 8 runs (140 to 146 atoms): 425 to 919 s each on 32 vCPUs (AMD EPYC, Intel Xeon).", "r²SCAN+rVV10 single point in VASP, after a rough start in RPBE, 11 runs (140 to 146 atoms): 270 to 591 s each on 32 vCPUs (AMD EPYC, Intel Xeon).", "r²SCAN+rVV10 relaxation of a molecule in VASP, with the learned potential PET-MAD choosing the steps (6 atoms): 480 s on 8 vCPUs (AMD EPYC).", "r²SCAN+rVV10 single point of a molecule in VASP, after a rough start in RPBE (6 atoms): 684 s on 8 vCPUs (AMD EPYC).", "r²SCAN+rVV10 search for saddles and their ends in VASP, with the learned potential PET-MAD choosing the steps (146 atoms): 16,830 s on 32 vCPUs (AMD EPYC).", "search for the lowest product with the learned potential PET-MAD and D3(BJ) (146 atoms): 644 s on 16 vCPUs (AMD EPYC).", "rev-vdW-DF2 single point in VASP, after a rough start in RPBE, 5 runs (140 to 146 atoms): 294 to 1,062 s each on 16 vCPUs (AMD EPYC, Intel Xeon).", "RPBE single point in VASP, after a rough start in RPBE, 5 runs (140 to 146 atoms): 214 to 315 s each on 16 vCPUs (AMD EPYC, Intel Xeon).", "HSE06-D3(BJ) single point in VASP, after a rough start in RPBE, 5 runs (140 to 146 atoms): 817 to 1,826 s each on 32 vCPUs (AMD EPYC, Intel Xeon).", "rev-vdW-DF2 single point of a molecule in VASP, after a rough start in RPBE (6 atoms): 633 s on 8 vCPUs (AMD EPYC).", "RPBE single point of a molecule in VASP, after a rough start in RPBE (6 atoms): 224 s on 8 vCPUs (AMD EPYC).", "HSE06-D3(BJ) single point of a molecule in VASP, after a rough start in RPBE (6 atoms): 60 s on 8 vCPUs (Intel Xeon).", "r²SCAN+rVV10 force constants by finite differences in VASP, 4 runs (140 to 146 atoms): 3,448 to 8,990 s each on 32 vCPUs (AMD EPYC, Intel Xeon).", "r²SCAN+rVV10 force constants by finite differences in VASP (6 atoms): 2,970 s on 8 vCPUs (AMD EPYC)."]}